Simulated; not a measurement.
{"formula": "C26H24N6O8", "space_group": "P-1", "property": "relaxed structure and formation energy", "method": {"name": "r²SCAN+rVV10", "program": "dft", "known_error": "On molecular and organic crystals with hydrogen in our tests, none with a Hubbard U, it put 14 formation energies 0.1 eV per atom below their measured enthalpies, and made volumes 5% too small, on average. Its competing phases and elements may have used any of our builds. Put on one zero, their energies agreed within 0.13 meV per atom in nine of ten, but about one magnetic run in fifty ended in another state."}, "notes": ["The hull is built from a list of measured and predicted phases of these elements, in the same method. Most of those were relaxed by a learned potential and then loosely by DFT, which in a few left the potential's cell as it was.", "The formation energy leaves out zero-point energy, which matters with so much hydrogen, and in our tests those of compounds rich in N–H bonds lay 0.06 to 0.19 eV per atom below their measured enthalpies.", "The cohesive energy is relative to free atoms, and not to free molecules.", "An organic compound can lie far above the hull and still keep, since its bonds change only over high barriers.", "The groups are judged by their atoms' distances, and leave out bonds to metals.", "A label such as C1 counts that element's sites, in the structure's order.", "The formation energy is relative to graphite, H₂ molecules, O₂ molecules and N₂ molecules.", "Our list of phases has no other structure of this formula, so none was compared.", "In a crystal of molecules, the gap in r²SCAN+rVV10 was typically 35 to 45% narrower than by G₀W₀ in our tests."], "caution": "Some of these results are doubtful; see the notes after them.", "structure": {"cell": {"a": 6.486, "b": 7.034, "c": 13.416, "alpha": 82.06, "beta": 87.32, "gamma": 66}, "sites": [["C", "2i", 0.0469, 0.149, 0.0726], ["C", "2i", 0.2171, 0.532, 0.2503], ["C", "2i", 0.2212, 0.1879, 0.3384], ["C", "2i", 0.2174, 0.0561, 0.4252], ["C", "2i", 0.2402, 0.3767, 0.3436], ["C", "2i", 0.2356, 0.1096, 0.5192], ["C", "2i", 0.2374, 0.8063, 0.8137], ["C", "2i", 0.2645, 0.4287, 0.4372], ["C", "2i", 0.262, 0.2949, 0.5229], ["C", "2i", 0.2778, 0.0715, 0.0341], ["C", "2i", 0.3307, 0.6541, 0.9103], ["C", "2i", 0.3247, 0.1465, 0.9376], ["C", "2i", 0.4548, 0.9251, 0.0962], ["H", "2i", 0.0932, 0.9152, 0.1972], ["H", "2i", 0.1316, 0.6134, 0.0431], ["H", "2i", 0.2046, 0.1483, 0.265], ["H", "2i", 0.2003, 0.9112, 0.4188], ["H", "2i", 0.1905, 0.2594, 0.8879], ["H", "2i", 0.2338, 0.0098, 0.5879], ["H", "2i", 0.228, 0.7237, 0.7519], ["H", "2i", 0.2806, 0.5734, 0.4429], ["H", "2i", 0.3339, 0.8995, 0.7897], ["H", "2i", 0.4171, 0.4926, 0.895], ["H", "2i", 0.4467, 0.6937, 0.9509], ["H", "2i", 0.423, 0.8644, 0.1713], ["O", "2i", 0.1815, 0.4835, 0.168], ["O", "2i", 0.2306, 0.7004, 0.2643], ["O", "2i", 0.2839, 0.237, 0.6966], ["O", "2i", 0.2961, 0.5248, 0.6213], ["N", "2i", 0.0089, 0.9383, 0.8431], ["N", "2i", 0.1255, 0.6832, 0.9694], ["N", "2i", 0.2828, 0.3562, 0.6203]], "relaxed_in": "r²SCAN+rVV10", "before_relaxation": {"source": "a measured one from the Crystallography Open Database", "space_group": "P-1", "cell": {"a": 6.988, "b": 7.417, "c": 13.233, "alpha": 81.34, "beta": 82.44, "gamma": 62.7}, "sites": [["C", "2i", 0.0544, 0.1481, 0.074], ["C", "2i", 0.19, 0.5421, 0.2448], ["C", "2i", 0.1925, 0.2191, 0.338], ["C", "2i", 0.2027, 0.0885, 0.4264], ["C", "2i", 0.2163, 0.3932, 0.3399], ["C", "2i", 0.2391, 0.1307, 0.517], ["C", "2i", 0.2393, 0.8097, 0.8144], ["C", "2i", 0.2561, 0.4345, 0.4317], ["C", "2i", 0.2671, 0.3009, 0.518], ["C", "2i", 0.2831, 0.0707, 0.0351], ["C", "2i", 0.3129, 0.657, 0.9097], ["C", "2i", 0.3404, 0.142, 0.9381], ["C", "2i", 0.4446, 0.9284, 0.0966], ["H", "2i", 0.0721, 0.9561, 0.193], ["H", "2i", 0.0945, 0.6178, 0.0226], ["H", "2i", 0.1691, 0.1887, 0.2765], ["H", "2i", 0.1849, 0.9725, 0.4239], ["H", "2i", 0.2337, 0.2373, 0.8966], ["H", "2i", 0.2445, 0.0452, 0.5769], ["H", "2i", 0.2602, 0.7408, 0.7542], ["H", "2i", 0.275, 0.5497, 0.435], ["H", "2i", 0.3161, 0.8925, 0.8019], ["H", "2i", 0.3907, 0.518, 0.8917], ["H", "2i", 0.4039, 0.6853, 0.9479], ["H", "2i", 0.4075, 0.8805, 0.1615], ["O", "2i", 0.1555, 0.4959, 0.1647], ["O", "2i", 0.2025, 0.7013, 0.2565], ["O", "2i", 0.3135, 0.2288, 0.6922], ["O", "2i", 0.3241, 0.5037, 0.6153], ["N", "2i", 0.0099, 0.9329, 0.8417], ["N", "2i", 0.1075, 0.6919, 0.9681], ["N", "2i", 0.306, 0.3471, 0.6162]]}}, "values": {"formation_energy_eV_per_atom": -0.197, "energy_above_hull_meV_per_atom": 292, "cohesive_energy_eV_per_atom": 5.01, "band_gap_eV": 2.25, "gap_is_direct": true, "least_direct_gap_eV": 2.25, "density_g_per_cm3": 1.64, "volume_Å3_per_atom": 8.65, "magnetic_order": "none", "covalent_groups_of_non_metals_per_formula_unit": {"C12H16N4": 1, "C7H4NO4": 2}, "dimensions_of_bonding": 0, "is_polar": false, "nearest_neighbours_Å": {"H–N": 1.04, "C–H": 1.08, "O–N": 1.23, "C–O": 1.26, "C–N": 1.32, "C–C": 1.39}, "neighbours": {"C1": "2 N at 1.32 and 1.33 Å (112° apart) and 1 C at 1.47 Å", "C2": "2 O at 1.26 Å (127° apart) and 1 C at 1.51 Å", "C3, C4, C6, C8, C12 and C13": "1 H at 1.08 to 1.09 Å and 2 C at 1.39 to 1.40 Å (C–C–C 118 to 121°)", "C5 and C10": "3 C at 1.39 to 1.51 Å", "C7 and C11": "2 H at 1.09 Å (109° apart), 1 N at 1.46 to 1.47 Å and 1 C at 1.53 Å (N–C–C 102 to 103°)", "C9": "2 C at 1.39 Å and 1 N at 1.46 Å", "H1": "1 N at 1.06 Å, facing 1 O at 1.58 Å (N–H···O 175°)", "H2": "1 N at 1.04 Å, facing 1 O at 1.77 Å (N–H···O 172°)", "H3, H4, H5, H6, H7, H8, H9, H10, H11 and H12": "1 C at 1.08 to 1.09 Å", "O1 and O2": "1 C at 1.26 Å", "O3 and O4": "1 N at 1.23 Å", "N1 and N2": "1 H at 1.04 to 1.06 Å and 2 C at 1.32 to 1.47 Å (C–N–C 110°)", "N3": "2 O at 1.23 Å (124° apart) and 1 C at 1.46 Å"}, "lowest_mixture_of_other_formulas": [{"formula": "C", "share_of_atoms": 0.367}, {"formula": "(NH4)2CO3·H2O", "space_group": "Pnma", "share_of_atoms": 0.266, "formation_energy_eV_per_atom": -0.855, "structure_is_from": "OQMD"}, {"formula": "NH4CH2O2N", "space_group": "Ibam", "share_of_atoms": 0.258, "formation_energy_eV_per_atom": -0.731, "structure_is_from": "the Materials Project"}, {"formula": "NH3·H2O", "space_group": "Pbca", "share_of_atoms": 0.109, "formation_energy_eV_per_atom": -0.675}], "energy_above_that_mixture_meV_per_atom": 292}, "measured": ["Measured at an unlisted temperature: a = 6.988 Å, b = 7.417 Å, c = 13.233 Å, α = 81.34°, β = 82.44° and γ = 62.70° (Song et al., Acta Crystallographica E, 2011; COD 2229034). The relaxed volume is 7.9% smaller. In the measured cell, the relaxed fractional coordinates put every atom but H within 0.24 Å of its measured place, and every H within 0.43 Å. A measured place of H is often rough, above all where it was found with X-rays, which hardly see H and put it too near the atom that it is bonded to."], "notes_on_the_results": {"notes": ["DFT reaches this structure both by itself and after a learned potential has taken the relaxation's first steps. No distortion of lower symmetry was looked for, except any that an order of spins or orbitals brings, so the crystal may be unstable against one.", "Its volume ends 8% smaller and its cell's a ends 7% shorter than in the measured structure from which it began. The calculation leaves out thermal and zero-point expansion.", "The strongest bonds, judged by their lengths, form separate C₁₂H₁₆N₄ and C₇H₄O₄N groups, and the shortest contact between those is H–O at 1.58 Å. Between atoms other than H it is O–N at 2.63 Å.", "No moments survive from a start with parallel spins.", "The band gap is direct, at the zone-boundary point k = (0.5, 0.5, 0). Here k is in the reciprocal axes of the conventional cell."]}, "run_times": {"relaxation_and_ground_state": ["The learned potential PET-MAD, first guess at the structure, which DFT may not use (64 atoms): 41 s on 4 vCPUs (AMD EPYC).", "r²SCAN+rVV10 single point, 2 runs (64 atoms, 18 k-points, spin-polarised): 12 to 13 s each on 16 vCPUs (AMD EPYC).", "r²SCAN+rVV10 relaxation, 5 runs (64 atoms): from 10 s (18 k-points, 2 steps) to 55 s (18 k-points, 16 steps) on 16 vCPUs (AMD EPYC), summing to 1.9 min.", "r²SCAN+rVV10 single point with band energies, 3 runs (64 atoms, 18 k-points): from 12 s (bands at 15 k-points) to 17 s (bands at 47 k-points) on 16 vCPUs (AMD EPYC), summing to 45 s.", "Together these used 52 vCPU-minutes."]}}